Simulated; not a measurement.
{"formula": "Y4ScIn2", "space_group": "R-3m", "property": "plasma frequency and Fermi velocity", "method": {"name": "r²SCAN", "program": "The DFT code and BoltzTraP2 26.3.1", "known_error": "In our tests on 28 metals, its plasma frequencies missed the measured ones by 13% in the median and were mostly too high, most of all in the magnets Fe and FeSn, at 1.7 and 2.6 times the measured."}, "notes": ["BoltzTraP2 interpolated the bands from 290 irreducible k-points. The sums over the Fermi surface are at 300 K, without spin–orbit coupling. The plasma frequency is Drude's, unscreened. All electrons are taken to have one mean free path λ, which isn't calculated. Correlations that make electrons heavier are left out.", "These are the figures of the magnetic order that is given, and can change much with that order.", "The remaining notes are on the crystal's structure and ground state.", "r²SCAN can give a metal moments that are too large, or that the real one lacks, and can choose the wrong order."], "values": {"plasma_frequency_eV": 2.2, "rms_fermi_velocity_1e5_m_per_s": 2.56, "resistivity_times_mean_free_path_1e-16_ohm_m2": 27.9, "lowest_plasma_frequency_eV": 2.08, "highest_plasma_frequency_eV": 2.42, "resistivity_times_mean_free_path_along_best_axis_1e-16_ohm_m2": 23.9, "resistivity_times_mean_free_path_along_worst_axis_1e-16_ohm_m2": 30.5, "spin_polarisation_of_current_percent": 48}, "structure": {"cell": {"a": 5.314, "c": 24.581}, "sites": [["Y", "6c", 0, 0, 0.1336], ["Y", "6c", 0, 0, 0.3968], ["Sc", "3a", 0, 0, 0], ["In", "6c", 0, 0, 0.2648]], "relaxed_in": "r²SCAN", "starting_structure": "a calculated one from the Alexandria database"}, "ground_state": {"method": "r²SCAN", "program": "dft", "energy_above_hull_meV_per_atom": 94, "magnetic_order": "ferromagnetic"}, "notes_on_the_results": {"notes": ["The plasma frequency is 2.08 eV in the ab plane and 2.42 along c, with a root mean square of 2.20.", "The resistivity times λ is 30.5 × 10⁻¹⁶ Ω m² in the ab plane and 23.9 along c, with a harmonic mean of 27.9.", "The mean plasma frequency is 1.90 eV for the majority spin and 1.12 eV for the minority spin, which add in squares. In these sums the two spins have 0.67 and 0.13 states per eV and atom, with root-mean-square velocities of 2.42 and 3.21 × 10⁵ m/s. With one relaxation time, the current's spin polarisation is 48%, in favour of the majority spin."]}, "run_times": {"this_property": ["r²SCAN single point with band energies, 5 runs (7 atoms, 1,024 k-points, spin-polarised): from 30 s (bands at 48 k-points) to 64 s (bands at 132 k-points) on 16 vCPUs (Intel Xeon), summing to 4.1 min.", "BoltzTraP2, band interpolation and Boltzmann transport, 3 runs (7 atoms): from 5 s (10 bands, 48 irreducible k-points) to 6 s (9 bands, 290 irreducible k-points) on 4 vCPUs (AMD EPYC), summing to 16 s.", "Together these used 67 vCPU-minutes."]}}